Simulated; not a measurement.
{"formula": "RbLiNpTe3", "space_group": "Cmcm", "property": "Mössbauer parameters", "of": {"nucleus": "237Np"}, "method": {"name": "r²SCAN+rVV10", "program": "dft", "known_error": "In our tests its isomer shifts missed 6 measured ones by 6 mm/s on average, of a range of 92."}, "notes": ["The parameters are for atoms at rest. They are calculated with harder PAW data than usual. Velocities are for the γ ray of 59.54 keV. The coupling is eQVzz, for the ground level's tabulated quadrupole moment Q of +3886 mb (Stone, IAEA, INDC(NDS)-0833, 2021).", "The isomer shift is against NpAl₂, from the density at the nucleus by a straight line that is fitted to the measured shifts of 6 sites. So few sites, of which only one is in a metal, make the known error itself unsure. The one of Np(VI) was missed by 16 mm/s when it was left out of the fit. We haven't compared this nucleus's calculated couplings with measured ones.", "Spin–orbit coupling is left out, which can move the gradients at and beside Np and Te. In our tests it moved some heavy elements' by next to nothing, and Bi's in Bi₂Se₃ by over half.", "The gradients are those of the magnetic state, whose order, uneven filling of the orbitals or slight distortion can give a site a gradient or an asymmetry that the structure's symmetry forbids.", "The remaining notes are on the crystal's structure and ground state.", "A partly filled 5f shell has several states in r²SCAN, and a calculation can end in one that is up to 0.1 eV per atom above the lowest, with another gap and another ranking of the magnetic orders.", "The ground state's moments on neptunium are the spins alone, without the orbital moments that spin–orbit coupling brings. The real moments on neptunium, and their order, may be quite different, or they may vanish.", "With moments on an open 5f shell, the gap in r²SCAN+rVV10 was typically one to two thirds of HSE06's in our tests, both without spin–orbit coupling, which may narrow them.", "With spin–orbit coupling a gap in r²SCAN+rVV10 is usually too narrow, so it needn't be nearer the real one than the gap without.", "r²SCAN+rVV10 can choose the wrong magnetic order, or give one to a crystal that really has none."], "caution": "The crystal's structure or ground state is in some doubt; see the notes after the results.", "values": {"sites": {"Np": {"isomer_shift_mm_per_s": 5, "quadrupole_coupling_mm_per_s": null}}}, "structure": {"cell": {"a": 4.514, "b": 15.403, "c": 11.692}, "sites": [["Rb", "4c", 0, 0.2552, 0.25], ["Li", "4c", 0, 0.54, 0.25], ["Np", "4a", 0, 0, 0], ["Te", "4c", 0, 0.9408, 0.25], ["Te", "8f", 0, 0.3699, 0.5483]], "relaxed_in": "r²SCAN+rVV10", "starting_structure": "a calculated one from the Open Quantum Materials Database"}, "ground_state": {"method": "r²SCAN+rVV10", "program": "dft", "energy_above_hull_meV_per_atom": 36, "magnetic_order": "antiferromagnetic"}, "notes_on_the_results": {"notes": ["At Np the calculation gives a quadrupole coupling eQVzz of −17.96 mm/s, from Vzz = −9.18 along a and η = 0.69, with Vzz in 10²¹ V/m².", "No quadrupole coupling is given as a value, since the f shell may be partly filled, and this calculation can't be relied on for which of its orbitals are filled.", "No hyperfine field is given, since at Np it usually comes mostly from the 5f electrons' orbital moment, which needs spin–orbit coupling.", "The remaining notes are on the crystal's structure and ground state.", "The ground state's band edges weren't searched for again with spin–orbit coupling, so its gap with that may be too wide."]}, "run_times": {"this_property": ["r²SCAN+rVV10 single point with electric field gradients (24 atoms, 48 k-points, spin-polarised, 800 eV cutoff): 27 min on 16 vCPUs (Intel Xeon)."]}}